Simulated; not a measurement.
{"formula": "BaTb2NiO5", "space_group": "Immm", "property": "lattice thermal conductivity", "of": {"temperature_K": 300}, "method": {"name": "the phonons' Boltzmann equation with three-phonon, four-phonon and isotope scattering but none by spins, and wave-like tunnelling between branches, on forces from r²SCAN+U", "program": "Our DFT code, phono3py 4.13 and FourPhonon 1.3, with our own scripts for the force constants", "known_error": "In our test of r²SCAN near 300 K on 7 crystals with such strongly damped phonons, it was typically a factor of 1.4 from the measured value, and mostly too low. None of those was a metal or a magnet, or held hydrogen."}, "notes": ["The crystal is taken as perfectly ordered, and any mixing of its elements on one kind of site, as in a solid solution, would usually lower the conductivity, and greatly if their masses differ widely.", "The conductivity is a mean over directions, for the perfect lattice as it is at 0 K, whether or not that survives to this temperature.", "The force constants were fitted to the forces in 66 randomly displaced supercells, with Born charges found by perturbation theory in our DFT code with PBEsol+U, on the crystal as relaxed in that, with a U of 6.2 eV on Ni.", "The strongest bonds set the cubic forces' share, which says little of a loosely held atom.", "The carriers' medians are weighted by the heat that each mode carries, and that of the free path needn't be the product of the other two. These medians follow whichever modes still carry the heat, so more scattering can raise them.", "Branches are counted from the lowest at each wavevector.", "The phonons' mesh has 1,170 wavevectors, and a listed mode's share of the heat is that of all its equivalent wavevectors together. The modes nearest Γ also stand for the longer waves that the mesh misses, so their shares, and those of the lowest frequencies, depend on the mesh.", "Tunnelling between branches is in the conductivity, and is left out of the shares of the heat and of the medians.", "The 4f levels of Tb, which scatter phonons and hold heat in a real crystal, are left out.", "The heat capacity and the diffusivity too are the vibrations' alone.", "Wavevectors q are in the reciprocal axes of the conventional cell.", "Our tests of these vibrations against measurement had no crystal with a partly filled 4f shell in the core.", "The remaining notes are on the crystal's structure and ground state.", "Tb is calculated as trivalent, with its 4f electrons held in the core, so their moment and levels are left out. Its PAW file is pslibrary's, regenerated with an added f projector that was set by agreement with VASP.", "Tb's filled 4f level can really lie above the anions' bands, and narrow the gap greatly.", "In our tests on oxides of divalent Mn or Ni, the gap in r²SCAN with a U was mostly too narrow, by up to 1.8 eV.", "r²SCAN+U can choose the wrong magnetic order, or give one to a crystal that really has none."], "caution": "Some of these results are doubtful; see the notes after them.", "values": {"conductivity_W_per_m_K": 3.3, "conductivity_by_axis_W_per_m_K": {"a": 4.1, "b": 3.3, "c": 2.6}, "isotopically_pure_conductivity_W_per_m_K": 3.3, "conductivity_in_100_nm_grains_W_per_m_K": 2.7, "conductivity_by_axis_within_one_100_nm_grain_W_per_m_K": {"a": 3.4, "b": 2.7, "c": 2.0}, "frequency_below_which_heat_is_carried_in_100_nm_grains_cm-1": {"50%": 77, "90%": 296}, "percent_of_heat_by_the_lowest_three_branches_in_100_nm_grains": 51, "lattice_thermal_diffusivity_mm2_per_s": 1.3, "isochoric_heat_capacity_MJ_per_m3_K": 2.52, "heat_carriers": {"median_free_path_nm": 9.7, "median_speed_km_per_s": 2.6, "median_lifetime_ps": 3.9, "percent_of_heat_capacity_that_carries_half_the_heat": 1.6}, "frequency_below_which_heat_is_carried_cm-1": {"50%": 65, "90%": 270}, "percent_of_heat_by_frequency_cm-1": {"0 to 50": 39, "50 to 100": 29, "100 to 150": 11, "150 to 200": 5, "200 to 250": 4, "250 to 300": 5, "300 to 350": 3, "over 350": 5}, "percent_of_heat_by_branch": {"1": 21, "2": 21, "3": 18, "4": 8, "5": 2, "6": 3, "7 to 27": 27}, "modes_that_carry_the_most_heat": [{"branch": 3, "at": "q = (0, 1/9, 0)", "equivalent_wavevectors": 2, "frequency_cm-1": 37, "speed_km_per_s": 5.7, "lifetime_ps": 23, "percent_of_heat": 2.8}, {"branch": 3, "at": "q = (0, 0, 1/5)", "equivalent_wavevectors": 2, "frequency_cm-1": 33, "speed_km_per_s": 5.5, "lifetime_ps": 27, "percent_of_heat": 2.7}, {"branch": 3, "at": "q = (1/13, 0, 0)", "equivalent_wavevectors": 2, "frequency_cm-1": 40, "speed_km_per_s": 5.6, "lifetime_ps": 17, "percent_of_heat": 2.1}, {"branch": 3, "at": "q = (0, 1/9, 1/5)", "equivalent_wavevectors": 4, "frequency_cm-1": 46, "speed_km_per_s": 5.2, "lifetime_ps": 12, "percent_of_heat": 2.1}, {"branch": 2, "at": "q = (1/13, 0, 0)", "equivalent_wavevectors": 2, "frequency_cm-1": 23, "speed_km_per_s": 3.4, "lifetime_ps": 45, "percent_of_heat": 2.0}, {"branch": 2, "at": "q = (0, 0, 1/5)", "equivalent_wavevectors": 2, "frequency_cm-1": 20, "speed_km_per_s": 3.1, "lifetime_ps": 52, "percent_of_heat": 1.7}, {"branch": 2, "at": "q = (1/13, 1/9, 1/5)", "equivalent_wavevectors": 8, "frequency_cm-1": 38, "speed_km_per_s": 3.2, "lifetime_ps": 13, "percent_of_heat": 1.5}, {"branch": 1, "at": "q = (0, 1/9, 0)", "equivalent_wavevectors": 2, "frequency_cm-1": 15, "speed_km_per_s": 2.3, "lifetime_ps": 73, "percent_of_heat": 1.4}], "heat_capacity_weighted_anharmonic_linewidth_percent_of_frequency": 4.5, "cubic_forces_at_classical_thermal_displacements_percent_of_harmonic": 15, "four_phonon_percent_of_heat_carrying_phonons_scattering": 12, "tunnelling_percent_of_conductivity": 13}, "structure": {"cell": {"a": 3.775, "b": 5.781, "c": 11.396}, "sites": [["Ba", "2a", 0, 0, 0], ["Tb", "4j", 0.5, 0, 0.2971], ["Ni", "2c", 0.5, 0.5, 0], ["O", "2d", 0.5, 0, 0.5], ["O", "8l", 0, 0.2401, 0.3512]], "relaxed_in": "r²SCAN+U (U = 2.4 eV on Ni)", "starting_structure": "a calculated one from the Materials Project"}, "ground_state": {"method": "r²SCAN+U", "program": "our DFT code", "energy_above_hull_meV_per_atom": 3, "magnetic_order_without_4f_moments": "antiferromagnetic"}, "notes_on_the_results": {"notes": ["The forces are those of the antiferromagnetic state that was calculated, at 0 K. Its spins then have less symmetry than the crystal, so the fit averages the force constants over their domains, and misses the harmonic forces by 0.5%. Heat that the spins carry is left out, and so is their scattering of phonons. That scattering would lower the lattice's part, above all where the spins are disordered. In our test at 300 K, MnF₂, MnO and MnTe, and NiO and Fe₂O₃ with a U, came out at 0.7 to 1.4 times their measured conductivities, but Cr₂O₃ at 3.4 times.", "The conductivity would be 14% higher without four-phonon scattering, and 1% lower in the relaxation-time approximation.", "Our own correction for the longest sound waves, which phono3py's mesh samples poorly, gives 10% of the conductivity.", "The grains' walls are taken to scatter every phonon. The conductivity in grains includes 0.42 W/(m K) of tunnelling, which was calculated again with the walls' scattering added to the modes' widths. The values by axis within one grain include tunnelling.", "Tunnelling isn't calculated again for the mean values without four-phonon scattering and with one isotope of each element, but is held at 0.42 W/(m K).", "By the fitted force constants, the lowest optical mode at Γ is 46 cm⁻¹, moving the atoms mostly along a, with 77% of its kinetic energy on Ba and 18% on Tb; and the lowest mode of the waves that double the cell, at the zone-boundary point q = (0, 0, 1), is 38 cm⁻¹, moving the atoms mostly along a, with 98% of its kinetic energy on Ba. Under 40 cm⁻¹ the fit can be off by tens of cm⁻¹, and can hide a weak instability. A mode can be low because its atoms are heavy, so these shares needn't show which atom is held most loosely.", "At 300 K its phonons are strongly damped. Heat then also shifts their frequencies, which is left out, and can change the value by a third or more.", "A separate calculation of its harmonic spectrum, by frozen waves, found no imaginary mode at its own wavevectors."]}, "run_times": {"this_property": ["Drawing of randomly displaced supercells: 1 s on 4 vCPUs (AMD EPYC).", "Our DFT code, r²SCAN+U single point, 70 runs (spin-polarised): from 11 s (54 atoms, 4 k-points) to 56 s (90 atoms, 2×2×2 k-mesh) on 16 vCPUs (AMD EPYC), summing to 34 min.", "Our DFT code, PBEsol+U single point (18 atoms, 36 k-points, spin-polarised): 23 s on 4 vCPUs (AMD EPYC).", "Our DFT code, PBEsol+U single point (18 atoms, 200 k-points, spin-polarised): 20 s on 16 vCPUs (AMD EPYC).", "Our DFT code, PBEsol+U relaxation (18 atoms, 36 k-points, spin-polarised, 6 steps): 33 s on 16 vCPUs (AMD EPYC).", "Our DFT code, PBEsol+U single point with band energies, 3 runs (18 atoms, 200 k-points, spin-polarised): from 23 s (bands at 54 k-points) to 28 s (bands at 107 k-points) on 16 vCPUs (AMD EPYC), summing to 77 s.", "Our DFT code, PBEsol+U DFPT permittivity and Born charges with their ground state (18 atoms, 72 k-points, 288-point k-mesh for the field's response in a reduced basis, spin-polarised): 4.8 min on 16 vCPUs (AMD EPYC).", "phono3py and FourPhonon, phonon Boltzmann transport with three-phonon scattering and randomly sampled four-phonon processes, after a fit of force constants to given forces (9 atoms, 1,170 three-phonon q-points): 6.7 min on 16 vCPUs (AMD EPYC).", "Together these used 13 vCPU-hours."]}}